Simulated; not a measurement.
{"formula": "Lu2Ti4O11", "space_group": "C2/c", "property": "point defect", "of": {"defect": "Ti on Lu's site"}, "method": {"name": "HSE06 supercell at one k-point, with the atoms held where r²SCAN left them after a search in PBEsol, and corrected for its size", "program": "VASP 6.6.1, with our DFT code for the band gap and the permittivities, and pydefect 0.10.1 for the correction"}, "notes": ["Charges from +1 to −3 were calculated, in a supercell of 102 atoms whose images lie 10.0 Å apart. There, at one mean-value k-point, away from Γ, VASP relaxed 21 defect structures with PBEsol, and then, with r²SCAN, the best at each charge that the defect held. A relaxation stops, often at its first step in the second functional, once it is predicted to gain under 4 meV more in the first or 8 meV in the second, and that gain is counted. One that runs out of steps may have up to 50 meV left. The size correction (after Kumagai and Oba) uses a static permittivity of 18 to 47 by axis.", "VASP then ran HSE06 on five of the defect's structures and on the perfect cell, with the atoms held. Those are the states that were stable in r²SCAN or might become so, with any other spin that lay lowest in PBEsol but that neither of the two could hold, and the hybrid hasn't tested any other charge. The valence-band top is the perfect cell's highest level, moved by r²SCAN's step from its k-point to the true top, and the gap of 4.8 eV is HSE06's by our DFT code.", "Where Ti has a partly filled d or f shell, its levels are less sure, since its structures and spins come from semilocal functionals, and a hybrid too can misplace such a shell.", "Each charge's spin was chosen at a k-point that splits degenerate levels, and in PBEsol unless another came close there, so a higher one may be the true one. Only the nearest neighbours are listed, so longer bonds may be left out.", "In such a compound of Ti, HSE06's gap may be too wide as well as too narrow, and the levels' depths err with it.", "The remaining notes are on the crystal's structure and ground state.", "In a wide-gap oxide of Ti, V, Nb, Ta, Mo or W, the gap in r²SCAN is typically 0 to 15% below the measured edge of absorption, by our tests."], "caution": "Some of these results are doubtful; see the notes after them.", "structure": {"cell": {"a": 13.235, "b": 4.991, "c": 12.79, "beta": 111.08}, "sites": [["Lu", "8f", 0.1883, -0.0021, 0.1156], ["Ti", "8f", 0.0319, 0.4815, 0.4031], ["Ti", "8f", 0.1118, 0.0161, 0.8236], ["O", "4e", 0, 0.6819, 0.25], ["O", "8f", 0.0427, 0.1607, 0.1681], ["O", "8f", 0.0763, 0.3504, 0.5551], ["O", "8f", 0.1275, 0.2024, 0.9545], ["O", "8f", 0.1641, 0.3103, 0.39], ["O", "8f", 0.2202, 0.1539, 0.7885]], "relaxed_in": "r²SCAN", "starting_structure": "a guess, made by putting other elements into another crystal's structure, and relaxing or resizing it with learned potentials"}, "values": {"host_band_gap_eV": 4.81, "stable_charges": null, "transition_levels": [{"charges": "+1/0", "above_valence_band_eV": 3.57, "below_conduction_band_eV": 1.24}, {"charges": "0/-1", "above_valence_band_eV": 4.12, "below_conduction_band_eV": 0.69}, {"charges": "-1/-3", "above_valence_band_eV": null, "below_conduction_band_eV": null}]}, "ground_state": {"method": "r²SCAN", "program": "our DFT code", "energy_above_hull_meV_per_atom": 5, "magnetic_order": "none"}, "notes_on_the_results": {"notes": ["The study in r²SCAN has these doubts. At a charge of −3, but for the move of the conduction-band bottom to HSE06's, electrons are bound hardly more deeply than in the perfect crystal, if at all, and may lie on the host. So that charge isn't counted. Whether a charge more negative than −2 is stable isn't known, since that turns on an energy that this method can't give. The hybrid ran only on its structures, so a level beside a charge of −3 isn't settled here either.", "As the Fermi level rises through the gap, the defect's charge seems to go from +1 to 0, then −1, then −3. (+1/0) lies 3.57 eV above the valence-band top and 1.24 eV below the conduction-band bottom. (0/−1) lies 4.12 eV above the valence-band top and 0.69 eV below the conduction-band bottom. (−1/−3) isn't settled, and came out 4.42 eV above the valence-band top and 0.39 eV below the conduction-band bottom. It takes more than one electron at once (negative U), and there the charge −2 lies 0.38 eV higher.", "Counting from the valence-band top, the study from r²SCAN's energies, in the same gap, has (+1/0) at 3.81 eV; (0/−1) at 4.06 eV; (−1/−2) at 4.30 eV; (−2/−3) at 4.33 eV. Not all of that study's levels are settled.", "At a charge of +1, it has 6 O at 1.86 to 2.41 Å, where Lu had 6 O at 2.18 to 2.40 Å. At a charge of 0, with one unpaired electron and 89% of the atoms' spin on one Ti, it has 6 O at 1.99 to 2.33 Å, where Lu had 6 O at 2.18 to 2.40 Å. At a charge of −1, with two unpaired electrons and 78% of the atoms' spin on two Ti, it has 6 O at 1.95 to 2.34 Å, where Lu had 6 O at 2.18 to 2.40 Å. At a charge of −3, with four unpaired electrons and 72% of the atoms' spin on four Ti, it has 6 O at 1.97 to 2.37 Å, where Lu had 6 O at 2.18 to 2.40 Å.", "At a charge of −2, HSE06 leaves a force of 1.8 eV/Å, net of any in the perfect cell, on an atom of a localised state that misses being stable by 0.38 eV, so that state might gain up to some tenths of an eV by relaxing."], "on_the_method": {"known_error": "This sort of defect wasn't checked systematically, but donors' levels deeper than 0.1 eV were 0.3 eV from measured ones on average, and anion vacancies' 0.5 eV."}}, "run_times": {"this_property": ["Our DFT code, r²SCAN single point (34 atoms, 30 k-points): 36 s on 4 vCPUs (Intel Xeon).", "Our DFT code, HSE06 single point with band energies (34 atoms, 25 k-points, bands at 5 k-points): 3.6 min on 16 vCPUs (AMD EPYC).", "Our DFT code, r²SCAN single point with band energies (34 atoms, 54 k-points, bands at 4 k-points): 7 s on 16 vCPUs (AMD EPYC).", "Our DFT code, r²SCAN DFPT Γ-point phonons, permittivity and Born charges with their ground state (34 atoms, 30 k-points, further k-points of its own for the field's response): 2.1 min on 16 vCPUs (AMD EPYC).", "pydefect, finite-size charge corrections, 27 runs: 2 to 3 s each on 4 vCPUs, summing to 62 s.", "Its runs, timed or not, include those on the perfect crystal, and the semilocal search for the defect's structures."]}}